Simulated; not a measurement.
{"formula": "Mg4NiPt15", "space_group": "P4/mmm", "property": "relaxed structure and formation energy", "method": {"name": "r²SCAN", "program": "our DFT code", "known_error": "On magnetic metals in our tests, it missed measured formation enthalpies by 0.08 eV per atom and volumes by 2% on average. Its competing phases and elements may have used any of our builds. Put on one zero, their energies agreed within 0.13 meV per atom in nine of ten, but about one magnetic run in fifty ended in another state."}, "notes": ["A learned potential took the relaxation's first steps, and DFT finished it. No distortion of lower symmetry was looked for, except any that an order of spins or orbitals brings, so the crystal may be unstable against one.", "The values with spin–orbit coupling rest on a further run, with no atom moved and the spins started along c. All the others leave it out. In our tests on six compounds, our DFT code and VASP differed by 0.01 eV per atom on average in the coupling's effect on the formation energy.", "The hull is built from a list of measured and predicted phases of these elements, in the same method. Most of those were relaxed by a learned potential and then loosely by DFT, which in a few left the potential's cell as it was.", "In our tests the cohesive energies of 22 transition metals missed by 0.4 eV per atom on average, and a compound carries its elements' errors in proportion.", "The states at the Fermi level are averaged over about 0.1 eV.", "A label such as Mg1 counts that element's sites, in the structure's order.", "The formation energy is relative to hcp Mg, ferromagnetic fcc Ni and fcc Pt.", "Our list of phases has no other structure of this formula, so none was compared.", "r²SCAN can give a metal moments that are too large, or that the real one lacks, and can choose the wrong order."], "structure": {"cell": {"a": 3.911, "c": 19.579}, "sites": [["Mg", "2g", 0, 0, 0.1982], ["Mg", "2g", 0, 0, 0.3995], ["Ni", "1a", 0, 0, 0], ["Pt", "1c", 0.5, 0.5, 0], ["Pt", "2e", 0, 0.5, 0.5], ["Pt", "2h", 0.5, 0.5, 0.1974], ["Pt", "2h", 0.5, 0.5, 0.399], ["Pt", "4i", 0, 0.5, 0.0964], ["Pt", "4i", 0, 0.5, 0.2986]], "relaxed_in": "r²SCAN", "before_relaxation": {"source": "a guess, made by putting other elements into another crystal's structure, and relaxing or resizing it with learned potentials", "space_group": "P4/mmm", "cell": {"a": 3.905, "c": 19.662}, "sites": [["Mg", "2g", 0, 0, 0.1976], ["Mg", "2g", 0, 0, 0.3991], ["Ni", "1a", 0, 0, 0], ["Pt", "1c", 0.5, 0.5, 0], ["Pt", "2e", 0, 0.5, 0.5], ["Pt", "2h", 0.5, 0.5, 0.1978], ["Pt", "2h", 0.5, 0.5, 0.3992], ["Pt", "4i", 0, 0.5, 0.0966], ["Pt", "4i", 0, 0.5, 0.2986]]}}, "values": {"formation_energy_eV_per_atom": -0.519, "energy_above_hull_meV_per_atom": 4, "cohesive_energy_eV_per_atom": 5.35, "band_gap_eV": 0.0, "states_at_fermi_level_per_eV_per_atom": 0.9, "unenhanced_sommerfeld_coefficient_mJ_per_K2_per_mol_of_atoms": 2.12, "density_g_per_cm3": 17.09, "volume_Å3_per_atom": 14.98, "magnetic_order": "antiferromagnetic", "kind_of_order_is_decided_in_this_method": true, "net_moment_μB_per_formula_unit": 0.0, "formation_energy_with_spin_orbit_eV_per_atom": -0.493, "band_gap_with_spin_orbit_eV": 0.0, "states_at_fermi_level_with_spin_orbit_per_eV_per_atom": 0.93, "dimensions_of_bonding": 3, "is_polar": false, "nearest_neighbours_Å": {"Ni–Pt": 2.72, "Pt–Pt": 2.72, "Mg–Pt": 2.77}, "neighbours": {"Mg1 and Mg2": "12 Pt at 2.77 to 2.79 Å [cuboctahedron]", "Ni": "12 Pt (8 at 2.72 and 4 at 2.77 Å) [cuboctahedron]", "Pt1": "8 Pt at 2.72 Å and 4 Ni at 2.77 Å [cuboctahedron]", "Pt2, Pt3, Pt4 and Pt6": "8 Pt at 2.77 to 2.78 Å and 4 Mg at 2.77 to 2.78 Å [cuboctahedron]", "Pt5": "2 Ni at 2.72 Å, 8 Pt (2 at 2.72, 4 at 2.77 and 2 at 2.78 Å) and 2 Mg at 2.79 Å [cuboctahedron]"}, "shortest_distances_of_other_pairs_Å": {"Mg–Ni": 3.88, "Mg–Mg": 3.91, "Ni–Ni": 3.91}, "lowest_mixture_of_other_formulas": [{"formula": "MgPt3", "space_group": "Pm-3m", "share_of_atoms": 0.75, "formation_energy_eV_per_atom": -0.625, "structure_is_from": "the Materials Project"}, {"formula": "NiPt2", "space_group": "I4/mmm", "share_of_atoms": 0.15, "formation_energy_eV_per_atom": -0.125, "structure_is_from": "Alexandria"}, {"formula": "MgPt7", "space_group": "Fm-3m", "share_of_atoms": 0.1, "formation_energy_eV_per_atom": -0.348, "structure_is_from": "the Materials Project"}], "energy_above_that_mixture_meV_per_atom": 4}, "notes_on_the_results": {"notes": ["The relaxed crystal is itself among the listed phases, one built by analogy with a form of NiPt₁₅Zn₄."]}, "run_times": {"relaxation_and_ground_state": ["The learned potential PET-OMat, first guess at the structure, which DFT may not use (20 atoms): 13 s on 4 vCPUs (AMD EPYC).", "Our DFT code, r²SCAN single point (20 atoms, 32 k-points, spin-polarised): 52 s on 4 vCPUs (Intel Xeon).", "Our DFT code, r²SCAN single point, 6 runs (spin-polarised): from 25 s (20 atoms, 162 k-points, light settings) to 5.9 min (40 atoms, 200 k-points) on 16 vCPUs, summing to 11 min.", "Our DFT code, r²SCAN relaxation (20 atoms, 128 k-points, spin-polarised, 4 steps): 40 s on 16 vCPUs (Intel Xeon).", "Our DFT code, r²SCAN single point (20 atoms, 128 k-points, light settings): 36 s on 4 vCPUs (Intel Xeon).", "Our DFT code, r²SCAN single point, 5 runs (spin-polarised, light settings): from 13 s (20 atoms, 128 k-points) to 1.9 min (40 atoms, 98 k-points) on 16 vCPUs, summing to 4.2 min.", "Our DFT code, r²SCAN relaxation, 2 runs (spin-polarised, 4 steps): 8.2 min (20 atoms, 864 k-points) and 27 min (40 atoms, 200 k-points) on 16 vCPUs (Intel Xeon).", "Our DFT code, r²SCAN single point with band energies (40 atoms, 200 k-points, bands at 60 k-points, spin-polarised): 7.2 min on 16 vCPUs (Intel Xeon).", "Our DFT code, r²SCAN single point with density of states (40 atoms, 49 k-points, 392-point k-mesh for the density of states, spin-polarised): 41 s on 16 vCPUs (AMD EPYC).", "Our DFT code, r²SCAN+SOC single point with density of states (40 atoms, 49 k-points, 392-point k-mesh for the density of states): 7.4 min on 16 vCPUs (Intel Xeon).", "Together these used 18 vCPU-hours."]}}